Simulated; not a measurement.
{"formula": "MgAl2Se4", "space_group": "I-42m", "property": "dielectric response", "method": {"name": "r²SCAN perturbation theory for the field, and r²SCAN+rVV10 finite displacements for the vibrations, at 0 K", "program": "dft", "known_error": "In our tests against measurements, in r²SCAN, electronic permittivities of main-group and closed-shell compounds were typically 4% too high (65 crystals), and static ones under 20 were 4% off (85, mostly measured at room temperature)."}, "notes": ["The indices and the reflectance, at normal incidence, hold well below the gap and above the vibrations, and the polarisability is by Clausius and Mossotti's relation. A single permittivity is a mean over directions, and the single index and the reflectance follow from the mean electronic permittivity. The principal indices are listed lowest first, and the birefringence is their spread.", "Tensors have x along a and y in the plane of a and b, and a Born tensor is that of the atom at its site's listed position, with a row for each direction of the field.", "The listed frequencies are harmonic, at Γ and transverse, with each degenerate set given once. Stability away from Γ wasn't calculated.", "The static permittivity is for a cell that keeps its shape, so it leaves out any part from a piezoelectric strain.", "The remaining notes are on the crystal's structure and ground state.", "The gap in r²SCAN+rVV10 is typically 20 to 30% too narrow, by our tests."], "caution": "The crystal's structure or ground state is in some doubt; see the notes after the results.", "values": {"static_permittivity": 7.44, "electronic_permittivity": 5.01, "ionic_permittivity": 2.43, "refractive_index": 2.24, "principal_refractive_indices": [2.189, 2.262, 2.262], "birefringence": 0.073, "reflectance_below_the_gap": 0.146, "electronic_polarisability_Å3_per_formula_unit": 23.8, "static_permittivity_tensor": [[7.69, 0, 0], [0, 7.69, 0], [0, 0, 6.95]], "electronic_permittivity_tensor": [[5.12, 0, 0], [0, 5.12, 0], [0, 0, 4.79]], "born_charges_e": [{"site": "Mg", "mean": 1.99, "tensor": [[1.71, 0, 0], [0, 1.71, 0], [0, 0, 2.55]]}, {"site": "Al", "mean": 2.41, "tensor": [[2.71, -0.24, 0], [0.24, 2.71, 0], [0, 0, 1.81]]}, {"site": "Se", "mean": -1.7, "tensor": [[-1.78, 0.6, -0.25], [0.6, -1.78, -0.25], [-0.22, -0.22, -1.54]]}], "infrared_active_frequencies_cm-1": [93, 123, 129, 288, 288, 315, 356, 420], "permittivity_that_each_adds": [0.08, 0.01, 0.16, 0.45, 0.15, 1.46, 0.01, 0.11], "other_optical_frequencies_cm-1": [119, 137, 199, 199, 326], "highest_polar_longitudinal_frequency_cm-1": 439}, "structure": {"cell": {"a": 5.442, "c": 11.75}, "sites": [["Mg", "2a", 0, 0, 0], ["Al", "4d", 0, 0.5, 0.25], ["Se", "8i", 0.231, 0.231, 0.3725]], "relaxed_in": "r²SCAN+rVV10", "starting_structure": "a calculated one from the Alexandria database"}, "ground_state": {"method": "r²SCAN+rVV10", "program": "dft", "energy_above_hull_meV_per_atom": 18, "magnetic_order": "none"}, "notes_on_the_results": {"notes": ["Of the 2.43 that the ions add to the mean permittivity, 1.46 comes from the vibration at 315 cm⁻¹ (kinetic energy 73% Al and 24% Se) and 0.45 from that at 288 cm⁻¹ (76% Mg and 23% Se). The lowest vibration that adds 0.1 or more is at 129 cm⁻¹ (86% Se and 14% Mg), and adds 0.16. The polar vibrations' mean frequency, weighted by what each adds and taken over inverse squares, is 271 cm⁻¹. That leaves out those under 129 cm⁻¹, which together add only 0.08.", "The lowest optical vibration's kinetic energy is 82% Se and 11% Al, and the highest one's 85% Al and 11% Se.", "The remaining notes are on the crystal's structure and ground state.", "The crystal lies 18 meV per atom above another structure of this formula, one built by analogy with a form of ZnAl₂Se₄, in space group I-4."]}, "run_times": {"this_property": ["r²SCAN+rVV10 finite-difference Γ-point phonons with their ground state (7 atoms, 75 k-points): 38 s on 16 vCPUs (Intel Xeon).", "r²SCAN DFPT permittivity and Born charges with their ground state (7 atoms, 75 k-points, further k-points of its own for the field's response): 17 s on 4 vCPUs (AMD EPYC).", "Together these used 11 vCPU-minutes."]}}